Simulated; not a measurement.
{"material": "amorphous Nb₀.₇Al₀.₃O₂.₂ on GaP", "family": "amorphous insulators on silicon, germanium and other cubic channels", "design": {"channel": "GaP", "host": "Nb", "guest": "Al", "share": 0.3, "nitrogen": 0}, "what": "one cell of amorphous Nb₀.₇Al₀.₃O₂.₂", "formula": "Al9Nb21O66", "method": "Quenched from the melt with the learned potential PET-MAD, which also gave the vibrations, and relaxed with its cell in r²SCAN (our DFT code). The gap with vibrations is from one snapshot, so its difference from the gap at rest is noisy. A gap is at Γ. It passes over one filled level for every 20 anions, and up to as many empty ones that are spread over fewer than ten atoms. The number of empty levels that are passed over is 1 in r²SCAN, 1 in HSE06, and in dielectric-dependent PBE0 1 at rest and 3 in the snapshot. So those four gaps may not all end on the same level. With 1 empty level passed over in each, and the same filled ones, the gaps would be 3.60, 4.65, 5.70 and 5.25 eV. Our DFT code is version 0.2.0, and VASP is version 6.6.1, in our patched build r10. PET-MAD gives forces in two ways, as the gradient of its energy and by a quicker direct prediction, which needn't agree with it. This cell was quenched with the gradient, and the glasses in the method's own check against measurements with the direct forces. The optical permittivity is from r²SCAN in VASP.", "check_against_measurements": {"summary": "This method failed its check, against internal photoemission from one group on 12 channels and photoemission from seven groups on silicon. Between channels, a change in the insulator's conduction edge over the channel's valence edge was 0.68 eV off (root mean square), where 0.5 was allowed and predicting no change gives 0.70. A change of insulator was 0.69 eV off for electrons, against 0.64, and 0.87 for holes, against 0.92. Without silica, both were about twice as far off as predicting no change. Against internal photoemission, the conduction edges of insulators other than silica lay 0.5 eV too low on silicon, on average, and 0.5 eV too high on germanium. Barriers for holes were 0.7 eV too high on average, and Al₂O₃'s and HfO₂'s on silicon 0.9 to 2.3 eV too high. Nine of the alloy channels weren't compared, SiGe among them. The channel's gap, which the barrier for electrons subtracts, is unchecked, as are the density, the permittivity and the bonds.", "properties": {}}, "caveats": ["By our own rule, a cell is partly crystallised if its cations' strongest Bragg peak is over half a perfect crystal's. Glassy ones have 0.15 to 0.4 of it, and some lie between.", "The hybrid's gaps of these glasses can miss those of real films by about 2 eV either way. Silica's is 9.9 eV against a measured 8.9 (Afanas'ev and Stesmans, 2000)."], "quench_ps": 13.8, "partly_crystallised": false, "density_g_cm3": 3.536, "optical_permittivity_zz": 3.562, "gap_ev": {"r2scan": 3.596, "hse06": 4.646, "dielectric_dependent_pbe0": 5.697, "dielectric_dependent_pbe0_with_vibrations": 5.444}, "cations": {"Al": {"anions_around": 4.222, "median_bond_angstrom": 1.77}, "Nb": {"anions_around": 5.143, "median_bond_angstrom": 1.924}}, "largest_force_left_ev_angstrom": 0.046, "structure_from_learned_potential": {"lattice_angstrom": [[11.549, 0.0, 0.0], [0.0, 11.549, 0.0], [0.0, 0.0, 11.549]], "sites_fractional": [["O", 0.5084, 0.8993, 0.9434], ["Nb", 0.537, 0.0337, 0.5186], ["O", 0.5998, 0.2866, 0.8216], ["O", 0.5197, 0.6819, 0.7786], ["Nb", 0.4448, 0.2994, 0.7477], ["Nb", 0.5424, 0.5982, 0.3633], ["O", 0.2085, 0.2327, 0.1171], ["O", 0.8196, 0.1296, 0.275], ["O", 0.4925, 0.9066, 0.6026], ["O", 0.162, 0.4578, 0.2775], ["Nb", 0.9591, 0.4843, 0.7427], ["O", 0.3699, 0.2625, 0.8931], ["Nb", 0.3013, 0.2066, 0.5234], ["O", 0.4967, 0.6547, 0.5448], ["O", 0.1696, 0.1305, 0.5842], ["Al", 0.4693, 0.9875, 0.0651], ["Nb", 0.8286, 0.1019, 0.6521], ["O", 0.6826, 0.0862, 0.5709], ["Nb", 0.8519, 0.5456, 0.9895], ["O", 0.4407, 0.1422, 0.0752], ["O", 0.4433, 0.8863, 0.1779], ["Al", 0.1317, 0.1996, 0.249], ["O", 0.7616, 0.0976, 0.8012], ["O", 0.8639, 0.6916, 0.0628], ["O", 0.5806, 0.4623, 0.4511], ["O", 0.3393, 0.3703, 0.4921], ["O", 0.2602, 0.9706, 0.2874], ["O", 0.0687, 0.0673, 0.2166], ["O", 0.4954, 0.394, 0.0516], ["O", 0.8144, 0.275, 0.691], ["Al", 0.5662, 0.5194, 0.0749], ["O", 0.7014, 0.51, 0.0042], ["O", 0.779, 0.2069, 0.0028], ["O", 0.5112, 0.6528, 0.0277], ["O", 0.0045, 0.2842, 0.2751], ["O", 0.1735, 0.1475, 0.8747], ["O", 0.7355, 0.3075, 0.4595], ["O", 0.3026, 0.9965, 0.003], ["O", 0.4588, 0.452, 0.7129], ["Nb", 0.7572, 0.2607, 0.8434], ["Al", 0.5405, 0.576, 0.6689], ["Al", 0.9727, 0.8745, 0.5255], ["O", 0.8629, 0.7987, 0.4523], ["O", 0.0623, 0.3533, 0.7346], ["O", 0.948, 0.8337, 0.2305], ["Nb", 0.8392, 0.7354, 0.3125], ["O", 0.2186, 0.2394, 0.3708], ["Nb", 0.7396, 0.4731, 0.4992], ["Nb", 0.286, 0.1653, 0.9952], ["O", 0.5928, 0.5494, 0.2219], ["O", 0.5066, 0.7599, 0.3314], ["O", 0.1486, 0.8683, 0.8229], ["O", 0.3046, 0.7381, 0.6798], ["O", 0.8965, 0.4972, 0.6007], ["O", 0.4104, 0.3173, 0.2548], ["Nb", 0.7392, 0.1118, 0.1317], ["Al", 0.411, 0.7766, 0.5761], ["O", 0.6169, 0.9965, 0.1357], ["O", 0.8861, 0.4235, 0.3758], ["O", 0.9197, 0.8472, 0.8818], ["Al", 0.5838, 0.8826, 0.2527], ["O", 0.3824, 0.5532, 0.3362], ["O", 0.8691, 0.3951, 0.8722], ["O", 0.635, 0.2262, 0.1811], ["O", 0.0654, 0.7834, 0.6011], ["O", 0.5815, 0.9759, 0.3782], ["Al", 0.2089, 0.8787, 0.9623], ["O", 0.8891, 0.6032, 0.8432], ["O", 0.8395, 0.9844, 0.0696], ["O", 0.2831, 0.2755, 0.6881], ["O", 0.8906, 0.9609, 0.6147], ["O", 0.712, 0.8003, 0.2421], ["O", 0.3907, 0.0916, 0.4546], ["Nb", 0.3118, 0.4047, 0.3379], ["O", 0.9572, 0.6129, 0.2908], ["Nb", 0.0956, 0.9161, 0.2592], ["O", 0.6804, 0.5207, 0.6419], ["Nb", 0.3329, 0.829, 0.302], ["O", 0.7324, 0.6103, 0.401], ["O", 0.0916, 0.8789, 0.0608], ["O", 0.4702, 0.193, 0.6226], ["O", 0.9837, 0.1269, 0.7362], ["Nb", 0.4612, 0.7489, 0.9141], ["Nb", 0.9996, 0.4628, 0.2565], ["Nb", 0.1518, 0.7424, 0.7244], ["Nb", 0.9242, 0.8528, 0.0302], ["O", 0.3023, 0.7578, 0.9441], ["Al", 0.5006, 0.2743, 0.1373], ["O", 0.3231, 0.8151, 0.4597], ["O", 0.0582, 0.9268, 0.4124], ["O", 0.9226, 0.1713, 0.5046], ["O", 0.9521, 0.4638, 0.1009], ["Nb", 0.8654, 0.2461, 0.3821], ["O", 0.198, 0.7647, 0.2486], ["Nb", 0.1195, 0.2014, 0.7299], ["O", 0.0919, 0.5889, 0.7523]]}, "structure_after_r2scan": {"lattice_angstrom": [[11.639, -0.104, 0.194], [-0.104, 11.279, -0.225], [0.194, -0.225, 11.634]], "sites_fractional": [["O", 0.5111, 0.9007, 0.944], ["Nb", 0.5466, 0.0404, 0.5287], ["O", 0.6114, 0.3124, 0.8324], ["O", 0.5123, 0.6837, 0.7741], ["Nb", 0.4602, 0.291, 0.7486], ["Nb", 0.5446, 0.602, 0.3651], ["O", 0.2099, 0.2432, 0.1124], ["O", 0.8112, 0.1282, 0.2796], ["O", 0.49, 0.9091, 0.6001], ["O", 0.1558, 0.4653, 0.2809], ["Nb", 0.9457, 0.4604, 0.7311], ["O", 0.3815, 0.2494, 0.8907], ["Nb", 0.2745, 0.2073, 0.5118], ["O", 0.4952, 0.6555, 0.5418], ["O", 0.1483, 0.1267, 0.5817], ["Al", 0.4649, 0.9853, 0.0688], ["Nb", 0.8394, 0.1147, 0.6427], ["O", 0.7062, 0.0678, 0.5582], ["Nb", 0.8569, 0.5377, 0.984], ["O", 0.437, 0.141, 0.0828], ["O", 0.4419, 0.8805, 0.1781], ["Al", 0.1265, 0.2049, 0.2374], ["O", 0.7502, 0.1089, 0.7856], ["O", 0.8666, 0.6914, 0.0551], ["O", 0.5813, 0.4605, 0.4451], ["O", 0.3079, 0.379, 0.4965], ["O", 0.2637, 0.9726, 0.2952], ["O", 0.0769, 0.0631, 0.2064], ["O", 0.4903, 0.3906, 0.0605], ["O", 0.8361, 0.2947, 0.7], ["Al", 0.571, 0.5153, 0.0752], ["O", 0.7104, 0.493, 0.0128], ["O", 0.7683, 0.2055, 0.0053], ["O", 0.5259, 0.6481, 0.0212], ["O", 0.9991, 0.2868, 0.2682], ["O", 0.178, 0.1429, 0.8786], ["O", 0.7363, 0.3058, 0.4717], ["O", 0.3015, 0.9903, 0.0049], ["O", 0.4634, 0.4438, 0.7014], ["Nb", 0.7584, 0.2626, 0.853], ["Al", 0.5356, 0.5764, 0.6622], ["Al", 0.9799, 0.8765, 0.5244], ["O", 0.8598, 0.8133, 0.4556], ["O", 0.0762, 0.3503, 0.7251], ["O", 0.9454, 0.8414, 0.2317], ["Nb", 0.8338, 0.7471, 0.3161], ["O", 0.206, 0.2366, 0.3616], ["Nb", 0.7366, 0.4794, 0.4943], ["Nb", 0.2889, 0.1624, 0.9942], ["O", 0.591, 0.5524, 0.221], ["O", 0.5046, 0.7654, 0.3354], ["O", 0.1515, 0.8483, 0.8268], ["O", 0.2981, 0.723, 0.6699], ["O", 0.8932, 0.4867, 0.5886], ["O", 0.4045, 0.3192, 0.2672], ["Nb", 0.7326, 0.113, 0.1365], ["Al", 0.405, 0.7768, 0.5725], ["O", 0.6119, 0.9971, 0.1372], ["O", 0.8683, 0.4267, 0.3593], ["O", 0.9218, 0.8503, 0.883], ["Al", 0.5788, 0.8873, 0.2554], ["O", 0.3809, 0.5594, 0.3424], ["O", 0.8888, 0.3819, 0.8861], ["O", 0.631, 0.2321, 0.1904], ["O", 0.0639, 0.7798, 0.5954], ["O", 0.5699, 0.9907, 0.3774], ["Al", 0.2112, 0.8658, 0.9624], ["O", 0.8743, 0.5861, 0.8309], ["O", 0.839, 0.9886, 0.075], ["O", 0.3035, 0.2472, 0.6782], ["O", 0.9123, 0.9752, 0.6189], ["O", 0.7104, 0.811, 0.2471], ["O", 0.3974, 0.1144, 0.4812], ["Nb", 0.301, 0.4138, 0.342], ["O", 0.9497, 0.6206, 0.2912], ["Nb", 0.0999, 0.9118, 0.2554], ["O", 0.6796, 0.5351, 0.6359], ["Nb", 0.3314, 0.8281, 0.3049], ["O", 0.7258, 0.6217, 0.4002], ["O", 0.0921, 0.8677, 0.0604], ["O", 0.5238, 0.1797, 0.6486], ["O", 0.98, 0.1344, 0.7556], ["Nb", 0.4659, 0.7445, 0.9177], ["Nb", 0.9962, 0.469, 0.2511], ["Nb", 0.1448, 0.7286, 0.7141], ["Nb", 0.9258, 0.8548, 0.0298], ["O", 0.3089, 0.7479, 0.9516], ["Al", 0.4964, 0.2748, 0.1489], ["O", 0.3173, 0.8143, 0.4614], ["O", 0.0619, 0.9274, 0.4086], ["O", 0.9294, 0.1834, 0.5015], ["O", 0.9612, 0.4693, 0.0969], ["Nb", 0.8629, 0.2492, 0.3813], ["O", 0.1982, 0.7622, 0.2439], ["Nb", 0.1211, 0.1947, 0.7364], ["O", 0.0779, 0.5783, 0.741]]}, "run_times": ["r²SCAN and HSE06 on the channel's crystal in our DFT code (8 atoms): 15 s on 16 vCPUs (AMD EPYC).", "melt and quench of the insulator on the channel with PET-MAD, 10 runs (228 atoms): 553 to 1,357 s each on 16 vCPUs (AMD EPYC, Intel Xeon).", "r²SCAN relaxation of the stack in our DFT code, 10 runs (228 atoms): 189 to 453 s each on 16 vCPUs (AMD EPYC, Intel Xeon).", "melt, quench and vibrations of the glass with PET-MAD, on its energy's gradient, 6 runs (96 atoms): 3,819 to 3,945 s each on 4 vCPUs (AMD EPYC).", "r²SCAN relaxation of the glass in our DFT code, 6 runs (96 atoms): 129 to 460 s each on 16 vCPUs (AMD EPYC, Intel Xeon).", "levels of the glass in our DFT code, once with HSE06 and twice with dielectric-dependent PBE0, 6 runs (96 atoms): 182 to 456 s each on 16 vCPUs (AMD EPYC, Intel Xeon)."]}